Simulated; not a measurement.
{"material": "amorphous Y₂O₃ on monolayer MoS₂", "family": "amorphous insulators on monolayer channels", "design": {"channel": "MoS2", "host": "Y", "guest": null, "share": 0.3, "nitrogen": 0}, "what": "one periodic stack of amorphous Y₂O₃ and monolayer MoS₂, with two interfaces", "formula": "Mo12Y44H8O70S24", "method": "A stack is periodic, with one perfect trigonal prismatic sheet of 12 formula units between the two faces of a film of the insulator. The film was melted and quenched alone by the learned potential PET-MAD, with every mass set to 25 u, and four hydrogens on each face, which extra anions balance (two H₂O in an oxide). Restraints kept it within 21 Å, the anions apart, and each hydrogen on an anion near its face. That potential, with D3's dispersion, laid the sheet on the film and set the stack's height. Then r²SCAN+rVV10 relaxed its atoms for up to about eight steps at Γ, and r²SCAN at one other k-point lined up the sheet and the film's middle by the potentials at their atoms. The insulator's edges are medians over 6 cells of the glass alone, which PET-MAD quenched and r²SCAN relaxed. They are from PBE0 with 1/ε∞ of exact exchange, in one snapshot of PET-MAD's zero-point and 300 K vibrations. The sheet is cut from the 2H crystal, as r²SCAN+rVV10 relaxes that. Its edges are the free sheet's in HSE06, each moved as spin–orbit coupling moves r²SCAN's. The code is our DFT code, but for the crystal, the spin–orbit shifts and the glass's ε∞, which are VASP's.", "check_against_measurements": {"summary": "This method failed its check, against 20 barriers for holes by photoemission on MoS₂ and WS₂ of one or more layers. A change of insulator was 1.31 eV off (root mean square), where 0.5 was allowed and predicting no change gives 1.28. The values were 1.0 eV off, and the worst, one each of TiO₂ and ZnO, 2.5 eV. Three changes of channel on silica were 0.95 eV off, against 0.57. Six conduction edges by internal photoemission were from 0.4 eV too low to 1.4 eV too high. These figures are from before hydrogen was tethered to the anions in the melt. The channel's gap, which the barrier for electrons subtracts, is unchecked, as are the density, the permittivity and the bonds.", "properties": {}}, "caveats": ["The barriers rest on the dipoles of the film's faces, which the potential and the assumed amount of hydrogen set, and the standard errors leave that out. The potential feels no long-range field, and nothing keeps a film unpolarised. So a stack's barriers are for the film's middle, between faces whose own can differ by 2 eV. An insulator that is grown on a sheet may meet it quite differently, and its screening of the sheet's gap isn't included.", "A stack has a gap if r²SCAN gives it over 0.3 eV at its one k-point. The others are averaged in, and the mean is unsound if they are the majority.", "By our own rule, a cell is partly crystallised if its cations' strongest Bragg peak is over half a perfect crystal's. Glassy ones have 0.15 to 0.4 of it, and some lie between.", "The hybrid's gaps of these glasses can miss those of real films by about 2 eV either way. Silica's is 9.9 eV against a measured 8.9 (Afanas'ev and Stesmans, 2000).", "The quick quench leaves defects in some films, such as molecules of water, or silicon with under four anions."], "caution": "Some of these results are doubtful; see the notes after them.", "this_stack": {"electron_barrier_ev": 3.186, "hole_barrier_ev": 0.188, "r2scan_gap_at_one_k_point_ev": 0.987}, "mean_of_all_stacks": {"electron_barrier_ev": 3.442, "hole_barrier_ev": -0.067, "percent_with_a_gap": 93.75}, "partly_crystallised": false, "strongest_bragg_peak_of_the_cations": 0.467, "closest_pair_across_without_hydrogen": {"atoms": "S–O", "angstrom": 2.69}, "hydrogens_on_no_anion": 0, "oxygens_with_two_or_more_hydrogens": 0, "quench_ps": 14.4, "structure_from_learned_potential": {"lattice_angstrom": [[11.0, 0.0, 0.0], [-5.5, 9.526, 0.0], [0.0, 0.0, 24.589]], "sites_fractional": [["Mo", 0.167, 0.6771, 0.054], ["S", 0.8314, 0.3452, 0.991], ["S", 0.834, 0.3452, 0.1172], ["Mo", 0.3344, 0.0127, 0.0556], ["S", 0.9958, 0.6751, 0.9927], ["S", 0.0008, 0.6771, 0.1181], ["Mo", 0.1668, 0.1809, 0.0553], ["S", 0.8355, 0.8444, 0.9912], ["S", 0.8326, 0.8457, 0.1179], ["Mo", 0.3339, 0.5117, 0.0535], ["S", 0.0004, 0.1788, 0.9904], ["S", 0.9972, 0.1812, 0.1158], ["Mo", 0.5011, 0.845, 0.0544], ["S", 0.1681, 0.5124, 0.9897], ["S", 0.1676, 0.511, 0.1161], ["Mo", 0.5001, 0.3451, 0.055], ["S", 0.167, 0.0154, 0.9938], ["S", 0.1667, 0.0127, 0.1189], ["Mo", 0.6667, 0.6778, 0.054], ["S", 0.3341, 0.3444, 0.9913], ["S", 0.334, 0.3472, 0.1181], ["Mo", 0.8327, 0.0118, 0.0537], ["S", 0.5011, 0.679, 0.9904], ["S", 0.4999, 0.6779, 0.117], ["Mo", 0.6659, 0.1781, 0.0545], ["S", 0.3358, 0.8467, 0.9921], ["S", 0.3336, 0.8438, 0.1178], ["Mo", 0.8315, 0.5104, 0.055], ["S", 0.4991, 0.1785, 0.9917], ["S", 0.5007, 0.1793, 0.1187], ["Mo", 0.0001, 0.8448, 0.0557], ["S", 0.666, 0.5103, 0.9912], ["S", 0.6664, 0.5126, 0.1179], ["Mo", 0.0002, 0.3465, 0.0529], ["S", 0.6662, 0.0113, 0.9909], ["S", 0.667, 0.0121, 0.1174], ["O", 0.3006, 0.5604, 0.7474], ["Y", 0.453, 0.3822, 0.6755], ["Y", 0.1558, 0.7056, 0.6535], ["Y", 0.296, 0.8928, 0.8247], ["O", 0.0486, 0.1559, 0.7505], ["O", 0.0043, 0.2459, 0.3327], ["O", 0.2242, 0.3373, 0.6462], ["Y", 0.2702, 0.2037, 0.7973], ["O", 0.7105, 0.989, 0.3499], ["O", 0.6649, 0.8737, 0.6402], ["O", 0.5397, 0.1616, 0.3429], ["Y", 0.7115, 0.0618, 0.5856], ["Y", 0.0667, 0.8587, 0.2864], ["O", 0.1274, 0.6438, 0.8499], ["O", 0.7611, 0.2068, 0.2622], ["Y", 0.4329, 0.7228, 0.59], ["Y", 0.8444, 0.0617, 0.2671], ["O", 0.2246, 0.4316, 0.4057], ["O", 0.0456, 0.4111, 0.7979], ["O", 0.152, 0.349, 0.5203], ["Y", 0.7466, 0.3677, 0.5135], ["O", 0.4214, 0.7717, 0.8325], ["O", 0.7553, 0.4313, 0.7905], ["O", 0.713, 0.1148, 0.854], ["O", 0.9844, 0.4891, 0.5238], ["Y", 0.9549, 0.1932, 0.8256], ["O", 0.5221, 0.2033, 0.5084], ["Y", 0.7665, 0.7286, 0.6292], ["O", 0.8554, 0.8198, 0.5452], ["O", 0.2635, 0.1082, 0.7121], ["Y", 0.767, 0.2196, 0.3543], ["Y", 0.4676, 0.8694, 0.3236], ["Y", 0.3456, 0.3467, 0.5434], ["O", 0.4345, 0.1426, 0.8393], ["O", 0.2104, 0.9264, 0.6212], ["O", 0.6269, 0.4264, 0.2517], ["O", 0.9469, 0.6727, 0.6333], ["Y", 0.1159, 0.3732, 0.716], ["O", 0.6656, 0.8347, 0.763], ["O", 0.514, 0.5678, 0.5888], ["O", 0.884, 0.9856, 0.8596], ["Y", 0.2535, 0.531, 0.8348], ["O", 0.9028, 0.6647, 0.2495], ["Y", 0.4644, 0.5506, 0.3905], ["Y", 0.822, 0.8666, 0.3804], ["O", 0.6273, 0.8448, 0.2465], ["O", 0.7345, 0.3373, 0.423], ["O", 0.7014, 0.6932, 0.8594], ["Y", 0.4062, 0.0512, 0.6713], ["O", 0.2082, 0.5906, 0.5963], ["Y", 0.6693, 0.5717, 0.7825], ["O", 0.9392, 0.9149, 0.6732], ["O", 0.874, 0.8843, 0.2934], ["O", 0.4256, 0.889, 0.4079], ["O", 0.7929, 0.2866, 0.5937], ["O", 0.8075, 0.1697, 0.749], ["O", 0.9982, 0.8013, 0.371], ["O", 0.4842, 0.4341, 0.4695], ["Y", 0.5566, 0.8886, 0.4693], ["Y", 0.0362, 0.3701, 0.5862], ["Y", 0.1844, 0.5506, 0.4765], ["O", 0.3888, 0.8295, 0.6607], ["O", 0.8201, 0.598, 0.4729], ["Y", 0.1563, 0.211, 0.3784], ["O", 0.944, 0.1323, 0.6054], ["Y", 0.9788, 0.5593, 0.7765], ["Y", 0.0685, 0.8926, 0.733], ["O", 0.897, 0.4445, 0.3278], ["Y", 0.9765, 0.693, 0.5389], ["O", 0.5906, 0.2599, 0.6925], ["O", 0.1717, 0.7665, 0.7433], ["Y", 0.6547, 0.8591, 0.8515], ["O", 0.1907, 0.3097, 0.8495], ["O", 0.6901, 0.6239, 0.352], ["Y", 0.9442, 0.8324, 0.8635], ["O", 0.2048, 0.1113, 0.2968], ["Y", 0.4532, 0.2465, 0.2899], ["O", 0.0791, 0.5026, 0.2447], ["Y", 0.8434, 0.4345, 0.2441], ["Y", 0.8183, 0.0029, 0.7082], ["Y", 0.7096, 0.6608, 0.2656], ["O", 0.494, 0.9365, 0.5528], ["Y", 0.7818, 0.4373, 0.651], ["Y", 0.4522, 0.7861, 0.7379], ["Y", 0.4915, 0.2429, 0.423], ["O", 0.3834, 0.6449, 0.331], ["O", 0.7314, 0.5127, 0.5729], ["O", 0.6731, 0.5589, 0.6901], ["Y", 0.2097, 0.8564, 0.4072], ["O", 0.3887, 0.2224, 0.6112], ["O", 0.2592, 0.858, 0.3133], ["O", 0.9876, 0.0458, 0.426], ["O", 0.0963, 0.6086, 0.4049], ["O", 0.7665, 0.0533, 0.5043], ["O", 0.2849, 0.0712, 0.4386], ["O", 0.9959, 0.4752, 0.6871], ["O", 0.4475, 0.3976, 0.7653], ["O", 0.1795, 0.8044, 0.4985], ["O", 0.1752, 0.1094, 0.5431], ["O", 0.4099, 0.6729, 0.5003], ["O", 0.4579, 0.9902, 0.7555], ["O", 0.4054, 0.3362, 0.3587], ["Y", 0.8665, 0.5693, 0.3893], ["Y", 0.14, 0.1024, 0.6316], ["Y", 0.652, 0.6272, 0.5076], ["O", 0.6445, 0.7558, 0.439], ["O", 0.1514, 0.8574, 0.8997], ["Y", 0.3216, 0.02, 0.5325], ["Y", 0.1331, 0.4995, 0.3354], ["O", 0.9074, 0.7226, 0.7844], ["O", 0.1411, 0.9722, 0.813], ["O", 0.0392, 0.1047, 0.2234], ["Y", 0.6389, 0.2026, 0.7775], ["Y", 0.9641, 0.0481, 0.5123], ["H", 0.1452, 0.5399, 0.2154], ["H", 0.0946, 0.1887, 0.2031], ["H", 0.1428, 0.121, 0.2681], ["H", 0.5808, 0.831, 0.212], ["H", 0.4524, 0.1765, 0.8762], ["H", 0.1147, 0.6873, 0.8822], ["H", 0.1718, 0.8413, 0.9359], ["H", 0.6941, 0.1379, 0.8896]]}, "structure_after_r2scan": {"lattice_angstrom": [[11.0, 0.0, 0.0], [-5.5, 9.526, 0.0], [0.0, 0.0, 24.589]], "sites_fractional": [["Mo", 0.1725, 0.7256, 0.0556], ["S", 0.8355, 0.3919, 0.9935], ["S", 0.8411, 0.3916, 0.1202], ["Mo", 0.3389, 0.058, 0.0572], ["S", 0.0003, 0.7217, 0.9941], ["S", 0.0079, 0.7261, 0.1204], ["Mo", 0.1717, 0.2259, 0.0558], ["S", 0.8387, 0.8911, 0.9936], ["S", 0.8407, 0.8935, 0.1208], ["Mo", 0.3391, 0.5582, 0.0551], ["S", 0.005, 0.2248, 0.9913], ["S", 0.0069, 0.2294, 0.1183], ["Mo", 0.5069, 0.892, 0.0577], ["S", 0.1734, 0.5601, 0.9913], ["S", 0.1731, 0.5587, 0.118], ["Mo", 0.5054, 0.3921, 0.0578], ["S", 0.1725, 0.0583, 0.9933], ["S", 0.1719, 0.06, 0.1202], ["Mo", 0.6731, 0.7251, 0.0573], ["S", 0.3407, 0.3914, 0.9925], ["S", 0.3366, 0.3918, 0.12], ["Mo", 0.8405, 0.06, 0.0566], ["S", 0.5087, 0.7271, 0.9929], ["S", 0.5034, 0.7224, 0.1196], ["Mo", 0.6717, 0.2244, 0.0579], ["S", 0.3432, 0.8928, 0.9942], ["S", 0.3379, 0.8903, 0.1207], ["Mo", 0.8371, 0.5586, 0.0582], ["S", 0.506, 0.2253, 0.9942], ["S", 0.5044, 0.2243, 0.1214], ["Mo", 0.0058, 0.8918, 0.057], ["S", 0.6715, 0.5579, 0.994], ["S", 0.6713, 0.5597, 0.122], ["Mo", 0.0061, 0.3928, 0.0545], ["S", 0.6721, 0.0587, 0.9943], ["S", 0.6737, 0.0581, 0.1213], ["O", 0.3008, 0.5429, 0.7351], ["Y", 0.4449, 0.3454, 0.6839], ["Y", 0.1488, 0.6822, 0.6557], ["Y", 0.299, 0.8629, 0.8219], ["O", 0.0573, 0.1398, 0.7527], ["O", 0.9859, 0.2223, 0.3278], ["O", 0.2443, 0.3212, 0.6454], ["Y", 0.2699, 0.1838, 0.8018], ["O", 0.6993, 0.9781, 0.3467], ["O", 0.6601, 0.8582, 0.6468], ["O", 0.531, 0.14, 0.3336], ["Y", 0.711, 0.0448, 0.592], ["Y", 0.0657, 0.8481, 0.2892], ["O", 0.1377, 0.6243, 0.8489], ["O", 0.7618, 0.2014, 0.2566], ["Y", 0.42, 0.7047, 0.5868], ["Y", 0.8416, 0.053, 0.2642], ["O", 0.2157, 0.4132, 0.4002], ["O", 0.0559, 0.3919, 0.7918], ["O", 0.1435, 0.3217, 0.5217], ["Y", 0.7268, 0.3467, 0.5107], ["O", 0.4305, 0.7447, 0.8268], ["O", 0.7583, 0.4138, 0.794], ["O", 0.7153, 0.0912, 0.8592], ["O", 0.9718, 0.4651, 0.519], ["Y", 0.9607, 0.1798, 0.8272], ["O", 0.4881, 0.19, 0.5038], ["Y", 0.757, 0.7068, 0.6287], ["O", 0.853, 0.8017, 0.5446], ["O", 0.2772, 0.1059, 0.7157], ["Y", 0.7667, 0.2101, 0.3504], ["Y", 0.4604, 0.8785, 0.3314], ["Y", 0.3494, 0.3257, 0.5448], ["O", 0.4364, 0.1176, 0.8406], ["O", 0.2034, 0.9091, 0.6324], ["O", 0.6323, 0.4221, 0.2466], ["O", 0.9403, 0.6498, 0.6312], ["Y", 0.1035, 0.341, 0.7083], ["O", 0.6762, 0.8032, 0.7621], ["O", 0.5218, 0.575, 0.5822], ["O", 0.8963, 0.9693, 0.8576], ["Y", 0.2693, 0.5089, 0.823], ["O", 0.9108, 0.6614, 0.2453], ["Y", 0.461, 0.5385, 0.3881], ["Y", 0.8096, 0.8549, 0.377], ["O", 0.6444, 0.823, 0.2371], ["O", 0.7153, 0.312, 0.4196], ["O", 0.713, 0.6792, 0.8617], ["Y", 0.4089, 0.0291, 0.6763], ["O", 0.195, 0.5709, 0.5938], ["Y", 0.6744, 0.5589, 0.7831], ["O", 0.9406, 0.8971, 0.6718], ["O", 0.879, 0.8811, 0.2912], ["O", 0.4284, 0.9188, 0.4149], ["O", 0.778, 0.2667, 0.5892], ["O", 0.807, 0.1439, 0.7576], ["O", 0.9838, 0.7842, 0.3721], ["O", 0.4714, 0.4263, 0.4674], ["Y", 0.5529, 0.8819, 0.471], ["Y", 0.0227, 0.3551, 0.5831], ["Y", 0.1735, 0.5157, 0.4732], ["O", 0.3828, 0.8087, 0.6589], ["O", 0.8086, 0.5741, 0.4718], ["Y", 0.151, 0.1921, 0.3717], ["O", 0.9429, 0.1503, 0.6362], ["Y", 0.9802, 0.5361, 0.7761], ["Y", 0.0728, 0.8757, 0.7317], ["O", 0.8971, 0.4371, 0.3271], ["Y", 0.9656, 0.6692, 0.5384], ["O", 0.5923, 0.2386, 0.6976], ["O", 0.1714, 0.7459, 0.7445], ["Y", 0.6644, 0.8427, 0.8469], ["O", 0.1927, 0.2935, 0.8532], ["O", 0.6858, 0.6161, 0.3486], ["Y", 0.9535, 0.8137, 0.8609], ["O", 0.2086, 0.0971, 0.2804], ["Y", 0.454, 0.2405, 0.2832], ["O", 0.0831, 0.4937, 0.2432], ["Y", 0.8466, 0.4288, 0.2435], ["Y", 0.8304, 0.9929, 0.7092], ["Y", 0.715, 0.6558, 0.2621], ["O", 0.4956, 0.9327, 0.5561], ["Y", 0.7729, 0.4174, 0.6493], ["Y", 0.4684, 0.7662, 0.7308], ["Y", 0.4707, 0.212, 0.4153], ["O", 0.3813, 0.6508, 0.3364], ["O", 0.7195, 0.4932, 0.5717], ["O", 0.6641, 0.5327, 0.6899], ["Y", 0.1934, 0.845, 0.4113], ["O", 0.3951, 0.1929, 0.6129], ["O", 0.2412, 0.8266, 0.3187], ["O", 0.9732, 0.0342, 0.4218], ["O", 0.0896, 0.5968, 0.408], ["O", 0.7706, 0.0274, 0.5132], ["O", 0.2488, 0.0685, 0.4081], ["O", 0.9859, 0.4549, 0.6865], ["O", 0.4448, 0.389, 0.7735], ["O", 0.1646, 0.8215, 0.5018], ["O", 0.1717, 0.0923, 0.5472], ["O", 0.3894, 0.6717, 0.4968], ["O", 0.4658, 0.9659, 0.756], ["O", 0.4081, 0.3297, 0.3517], ["Y", 0.8547, 0.5538, 0.3885], ["Y", 0.1411, 0.0873, 0.6352], ["Y", 0.6481, 0.6161, 0.5048], ["O", 0.6348, 0.7463, 0.4375], ["O", 0.1614, 0.8353, 0.9011], ["Y", 0.3256, 0.0054, 0.5462], ["Y", 0.1369, 0.5053, 0.3356], ["O", 0.9118, 0.7047, 0.7823], ["O", 0.1481, 0.9521, 0.8116], ["O", 0.039, 0.1355, 0.2152], ["Y", 0.641, 0.1831, 0.7816], ["Y", 0.969, 0.0249, 0.5063], ["H", 0.1533, 0.5606, 0.2193], ["H", 0.0832, 0.2364, 0.2184], ["H", 0.1504, 0.115, 0.2538], ["H", 0.5639, 0.801, 0.2149], ["H", 0.4624, 0.154, 0.877], ["H", 0.1292, 0.6492, 0.8858], ["H", 0.2078, 0.9209, 0.9219], ["H", 0.6951, 0.1077, 0.8958]]}, "definitions": "The barrier for holes is the channel's valence edge less the insulator's, and that for electrons is the insulator's conduction edge less the channel's. By our own rule, the glass's valence edge passes over one filled level for every 20 anions, which in oxides usually puts it 0.2 to 0.7 eV under the highest, and with nitrogen can put it further. Its conduction edge passes over up to as many empty levels that are spread over fewer than ten atoms.", "notes_on_the_results": {"caveats": ["Half or more of this design's stacks partly crystallised, so its mean barriers aren't those of a wholly amorphous insulator."]}, "run_times": ["r²SCAN and HSE06 on the channel in our DFT code, 2 runs (3 to 12 atoms): 8 to 30 s each on 16 vCPUs (AMD EPYC, Intel Xeon).", "melt, quench and vibrations of the glass with PET-MAD, 6 runs (100 atoms): 794 to 1,457 s each on 4 vCPUs (AMD EPYC, Intel Xeon).", "r²SCAN relaxation of the glass in our DFT code, 6 runs (100 atoms): 71 to 793 s each on 16 vCPUs (AMD EPYC, Intel Xeon).", "levels of the glass in our DFT code, once with HSE06 and twice with dielectric-dependent PBE0, 6 runs (100 atoms): 268 to 374 s each on 16 vCPUs (AMD EPYC, Intel Xeon).", "melt and quench of the film with PET-MAD, 16 runs (122 atoms): 1,244 to 1,571 s each on 4 vCPUs (AMD EPYC).", "relaxation of the sheet on the film with PET-MAD and D3, 16 runs (158 atoms): 456 to 550 s each on 4 vCPUs (AMD EPYC).", "r²SCAN+rVV10 relaxation of the stack in our DFT code, 16 runs (158 atoms): 63 to 151 s each on 16 vCPUs (AMD EPYC)."]}